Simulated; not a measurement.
{"formula": "AgMgInSe3", "space_group": "Cm", "property": "band gap", "method": {"name": "HSE06, without phonons or spin–orbit coupling, but for the values that name the coupling", "program": "dft", "known_error": "In our tests on 80 compounds of Cu or Ag, HSE06 missed the measured gap by 0.35 eV on average, and was usually too narrow."}, "notes": ["Coordinates of k are in the reciprocal axes of the conventional cell."], "values": {"band_gap_eV": 1.21, "gap_type": "indirect", "valence_top_at": "zone-boundary point k = (1, 0, 0)", "conduction_bottom_at": "Γ", "least_direct_gap_eV": 1.25, "least_direct_gap_at": "Γ", "band_gap_with_spin_orbit_eV": 1.21}, "structure": {"cell": {"a": 14.103, "b": 4.228, "c": 6.05, "beta": 115.68}, "sites": [["Ag", "2a", 0, 0, 0], ["Mg", "2a", 0.3364, 0, 0.3396], ["In", "2a", 0.6649, 0, 0.6517], ["Se", "2a", 0.1713, 0, 0.919], ["Se", "2a", 0.4968, 0, 0.2545], ["Se", "2a", 0.8309, 0, 0.5721]], "relaxed_in": "r²SCAN+rVV10", "starting_structure": "a calculated one, made by putting other elements into a structure from the Materials Project or the Crystallography Open Database and relaxing it with the learned potential PET-OMat"}, "ground_state": {"method": "r²SCAN+rVV10", "program": "dft", "energy_above_hull_meV_per_atom": 26, "band_gap_eV": 0.65, "magnetic_order": "none"}, "notes_on_the_results": {"notes": ["Spin–orbit coupling doesn't change the gap in r²SCAN on this structure, and so is taken not to change HSE06's."]}, "run_times": {"this_property": ["HSE06 single point with band energies (6 atoms, 135 k-points, bands at 1 k-point): 2.0 min on 16 vCPUs (AMD EPYC).", "r²SCAN single point, 2 runs (6 atoms): 7 s (60 k-points) and 14 s (243 k-points) on 4 vCPUs (AMD EPYC).", "r²SCAN single point with band energies (6 atoms, 135 k-points, bands at 205 k-points): 18 s on 16 vCPUs (AMD EPYC).", "r²SCAN single point with band energies (6 atoms, 135 k-points, bands at 10 k-points): 10 s on 4 vCPUs (AMD EPYC).", "r²SCAN+SOC single point with band energies (6 atoms, 120 k-points, with a search for the band edges): 74 s on 16 vCPUs (AMD EPYC).", "Together these used 58 vCPU-minutes.", "Of these, the runs added for a study of the band edges with spin–orbit coupling used 27 vCPU-minutes."]}}